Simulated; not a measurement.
{"formula": "LaS", "space_group": "Fm-3m", "property": "the thermal expansion, the Grüneisen parameter, and the volume and bulk modulus when warm", "method": {"name": "quasi-harmonic phonons, starting from the crystal as relaxed in r²SCAN+rVV10", "program": "The DFT code; the learned potential PET-MAD; the learned potential PET-OMat", "settings": {"functional": "PBEsol", "axes": false}, "run_in": "PBEsol", "by_quantity": ["bulk modulus: PBEsol, Reuss's bound at 300 K, on the crystal relaxed again in that", "Grüneisen parameter, linear thermal expansion: PBEsol, quasi-harmonic to first order, at 300 K, on the crystal relaxed again in that", "heat capacity: PBEsol, quasi-harmonic to first order, at constant pressure, with the electrons' part, if any, at 300 K, on the crystal relaxed again in that", "mean linear thermal expansion: PBEsol, quasi-harmonic to first order, on the crystal relaxed again in that"], "in_general": "Phonons at a few wavevectors are calculated with the crystal pulled and pushed, after relaxing it in the chosen functional. Grüneisen's relation gives the expansion, at the volume of 0 K. Further anharmonicity and magnetic disorder are left out. For 50 simple crystals at 300 K, PBEsol and r²SCAN were typically 5–10% off measurement, and one time in ten a quarter off (Adachi, 2009; Corruccini and Gniewek, 1961; others). The DFT code gives the forces and stresses. Our own scripts take the compliance and the phonons by finite differences, and sum over the modes. Learned potentials, on structures that they relaxed, usually guide the choice of wavevectors and swelling.", "caveats": ["Learned potentials only chose its wavevectors and screened its stability.", "This first-order formula was chosen here over the full quasi-harmonic one because it matched measured expansions better, and this crystal may have been among those compared."]}, "notes": ["In DFT the crystal is stable at the wavevectors that were calculated, near the volume that zero-point motion gives it, and hasn't been tested elsewhere. The electrons are smeared by 0.25 eV, which can hide an instability that comes from states near the Fermi level. The crystal is stable throughout the zone in the learned potentials PET-MAD and PET-OMat, on structures that the potentials relaxed and DFT didn't. Left out are defects, melting and other changes of phase, and any anharmonicity beyond the modes' shift with strain."], "structure": {"cell": {"a": 5.866}, "sites": [["La", "4a", 0, 0, 0], ["S", "4b", 0.5, 0.5, 0.5]], "relaxed_in": "r²SCAN+rVV10", "starting_structure": "a measured one from the Crystallography Open Database"}, "values": {"mean_linear_thermal_expansion_at_300_K_by_PBEsol_in_10⁻⁶/K": 9.2, "mean_linear_thermal_expansion_from_300_to_1000_K_by_PBEsol_in_10⁻⁶/K": 9.9, "mean_Grüneisen_parameter_at_300_K_by_PBEsol": 1.52, "thermal_pressure_coefficient_at_300_K_by_PBEsol_in_MPa/K": 2.43, "Reuss_bulk_modulus_at_300_K_by_PBEsol_in_GPa": "86.0 (and 89.2 at 0 K without vibrations)", "heat_capacity_at_constant_pressure_at_300_K_by_PBEsol_in_J/(K·mol_of_atoms)": 24.0, "volume_at_300_K_with_vibrations_by_PBEsol_in_Å³_per_atom": "24.69 (and 24.45 without them)", "mean_linear_thermal_expansion_at_300_K_in_the_full_quasi-harmonic_approximation_by_PBEsol_in_10⁻⁶/K": 9.7, "share_of_the_positive_part_of_the_expansion_at_300_K_that_modes_with_a_negative_Grüneisen_parameter_cancel_by_PBEsol_in_%": 1}, "notes_on_the_results": {"notes": ["Thermal expansion, quasi-harmonic to first order, in the DFT code with PBEsol, after relaxing the crystal again in that method, to 24.45 Å³ per atom. The phonons are frozen waves at 5 special wavevectors, in supercells of up to 8 atoms, with the crystal pulled and pushed by up to 0.8%. The wavevectors were chosen by the learned potentials PET-MAD and PET-OMat, which give 9.1 and 11.1 × 10⁻⁶/K for the mean coefficient, on structures that the potentials relaxed and DFT didn't. In our tests such a set typically missed a denser one's mean coefficient by 1%, and one time in ten by 4%.", "At 300 K the mean linear coefficient is 9.2 × 10⁻⁶/K. The mean coefficient is 5.6 at 100 K, 8.4 at 200 K, 9.6 at 400 K, 9.8 at 500 K, 10.0 at 700 K, 10.2 at 1000 K and 10.3 at 1300 K, and averages 9.9 from 300 to 1000 K. The modes and the stiffness are kept as at 0 K, so a real crystal's coefficient usually rises further when hot.", "At 300 K the coefficient is the mean Grüneisen parameter, 1.52, times the heat capacity, 1.60 J/(K cm³), over three times the bulk modulus, 87.9 GPa by Reuss's bound, all at the volume that zero-point motion gives at 0 K. The first two multiply to the thermal pressure coefficient, by which the pressure rises at fixed volume: 2.43 MPa/K. The full quasi-harmonic approximation, which lets the crystal soften as it swells and here, as a simplification, takes each frequency as a straight line in the strain, gives 9.7 × 10⁻⁶/K, which is no surer.", "The lower half of the modes, at 95 cm⁻¹ on average and with 92% of their kinetic energy on La, have a Grüneisen parameter of 1.31, and add 4.1 × 10⁻⁶/K to the mean coefficient. For the upper half (254 cm⁻¹, 92% on S) those are 1.77 and 5.0. In our test, a finer set of wavevectors typically moved such a parameter by under 0.1, but by up to 0.4, and a frequency by up to 6%. The electrons add 0.1 × 10⁻⁶/K to the mean coefficient. Modes with a negative Grüneisen parameter cancel 1% of what the rest adds.", "Zero-point motion changes the static crystal's volume by +0.40%, and warming to 300 K by a further +0.56%, which makes 24.69 Å³ per atom. That takes the bulk modulus from the static crystal's 89.2 GPa to 86.0. The heat capacity at 300 K is 23.7 J/(K·mol of atoms) at constant volume, and 24.0 at constant pressure. Of each, 0.4 is the electrons'.", "The calculated modes' frequencies follow, in cm⁻¹ at the volume of 0 K, with each one's Grüneisen parameter under an even pressure in brackets. At q = (1/4, 1/4, 1/4), which stands for 12.5% of the zone: 2 × 78 (1.90), 96 (1.65), 261 (1.75), 2 × 261 (1.74). At q = (1/2, 0, 0), which stands for 12.5% of the zone: 2 × 56 (−0.42), 109 (2.34), 2 × 253 (1.89), 262 (1.62). At q = (3/4, 1/4, 1/4), which stands for 37.5% of the zone: 99 (1.51), 99 (1.31), 104 (1.53), 250 (1.80), 250 (1.78), 255 (1.73). At q = (1/2, 1/2, 0), which stands for 25.0% of the zone: 76 (−0.08), 109 (2.12), 117 (2.18), 245 (1.96), 255 (1.62), 260 (1.59). At W, which stands for 12.5% of the zone: 2 × 94 (0.46), 111 (2.14), 2 × 246 (1.95), 258 (1.60). Here q is in the reciprocal axes of the conventional cell."], "on_the_method": {"caveats": ["The wavevectors were chosen by the learned potentials PET-MAD and PET-OMat, which give 9.1 and 11.1 × 10⁻⁶/K for the mean coefficient, on structures that the potentials relaxed and DFT didn't. In our tests such a set typically missed a denser one's mean coefficient by 1%, and one time in ten by 4%.", "For the upper half (254 cm⁻¹, 92% on S) those are 1.77 and 5.0. In our test, a finer set of wavevectors typically moved such a parameter by under 0.1, but by up to 0.4, and a frequency by up to 6%."]}}, "run_times": {"this_calculation": ["PBEsol single point, 19 runs: from 1 s (2 atoms, 6×6×6 k-mesh) to 37 s (8 atoms, 160 k-points) on 4 vCPUs (Intel Xeon), summing to 5.0 min.", "PBEsol relaxation, 2 runs (2 atoms): 5 s (12×12×12 k-mesh, 5 steps) and 6 s (16×16×16 k-mesh, 4 steps) on 4 vCPUs (Intel Xeon).", "The learned potential PET-MAD, relaxation, and quasi-harmonic phonons in supercells (2-atom unit cell): 35 s on 4 vCPUs (AMD EPYC).", "The learned potential PET-OMat, relaxation, and quasi-harmonic phonons in supercells (2-atom unit cell): 28 s on 4 vCPUs (AMD EPYC).", "Together these used 25 vCPU-minutes."]}}